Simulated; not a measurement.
{"formula": "LaCu2Zn", "space_group": "R-3m", "property": "plasma frequency and Fermi velocity", "method": {"name": "r²SCAN", "program": "The DFT code and BoltzTraP2 26.3.1", "known_error": "In our tests on 28 metals, its plasma frequencies missed the measured ones by 13% in the median and were mostly too high, most of all in the magnets Fe and FeSn, at 1.7 and 2.6 times the measured."}, "notes": ["BoltzTraP2 interpolated the bands from 786 irreducible k-points. The sums over the Fermi surface are at 300 K, without spin–orbit coupling. The plasma frequency is Drude's, unscreened. All electrons are taken to have one mean free path λ, which isn't calculated. Correlations that make electrons heavier are left out."], "structure": {"cell": {"a": 4.285, "c": 14.569}, "sites": [["La", "3a", 0, 0, 0], ["Cu", "6c", 0, 0, 0.1975], ["Zn", "3b", 0, 0, 0.5]], "relaxed_in": "r²SCAN", "starting_structure": "a calculated one from the Alexandria database"}, "values": {"plasma_frequency_eV": 5.12, "rms_fermi_velocity_1e5_m_per_s": 5.57, "resistivity_times_mean_free_path_1e-16_ohm_m2": 11.6, "lowest_plasma_frequency_eV": 3.24, "highest_plasma_frequency_eV": 5.84, "resistivity_times_mean_free_path_along_best_axis_1e-16_ohm_m2": 9.24, "resistivity_times_mean_free_path_along_worst_axis_1e-16_ohm_m2": 23.3}, "ground_state": {"method": "r²SCAN", "program": "dft", "energy_above_hull_meV_per_atom": 19, "magnetic_order": "none"}, "notes_on_the_results": {"notes": ["The plasma frequency is 5.84 eV in the ab plane and 3.24 along c, with a root mean square of 5.12. On their own k-mesh, these sums have 0.62 states per eV and atom at the Fermi level.", "The resistivity times λ is 9.24 × 10⁻¹⁶ Ω m² in the ab plane and 23.3 along c, with a harmonic mean of 11.6."]}, "run_times": {"this_property": ["r²SCAN single point with band energies, 4 runs (4 atoms, 675 k-points): from 11 s (bands at 146 k-points) to 20 s (bands at 320 k-points) on 4 vCPUs (Intel Xeon), summing to 67 s.", "r²SCAN single point with band energies (4 atoms, 675 k-points, bands at 786 k-points): 8 s on 16 vCPUs (Intel Xeon).", "BoltzTraP2, band interpolation and Boltzmann transport, 3 runs (4 atoms, 3 bands): from 8 s (146 irreducible k-points) to 8 s (786 irreducible k-points) on 4 vCPUs (AMD EPYC), summing to 24 s.", "Together these used 8.2 vCPU-minutes."]}}